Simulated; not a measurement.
{"formula": "Zn(HSeO3)2", "space_group": "P2_1/c", "property": "spin–orbit splittings at the band edges", "method": {"name": "r²SCAN with spin–orbit coupling", "program": "dft", "known_error": "In our tests on 11 semiconductors with no atom heavier than tellurium, r²SCAN's split-off energies were typically 5% under the measured ones (in Carrier and Wei, arXiv:cond-mat/0403409), while its gaps are usually too narrow, and its spin splittings have had only one test against measurement (Sakano et al., arXiv:1205.3005)."}, "notes": ["The bands, and so the gap, were made self-consistent with spin–orbit coupling, with no atom moved.", "The crystal has an inversion, which with time reversal keeps every level twofold, so no band's spins are split.", "Coordinates of k are in the reciprocal axes of the conventional cell.", "The remaining notes are on the crystal's structure and ground state.", "The gap in r²SCAN is typically 20 to 30% too narrow, by our tests."], "structure": {"cell": {"a": 5.568, "b": 5.313, "c": 10.403, "beta": 120.66}, "sites": [["Zn", "2a", 0, 0, 0], ["H", "4e", 0.301, 0.034, 0.5327], ["Se", "4e", 0.3195, 0.6878, 0.3335], ["O", "4e", 0.1626, 0.5651, 0.7237], ["O", "4e", 0.2669, 0.742, 0.4784], ["O", "4e", 0.3202, 0.2088, 0.5742]], "relaxed_in": "r²SCAN", "starting_structure": "a guess, made by putting other elements into another crystal's structure, and relaxing or resizing it with learned potentials"}, "values": {"r²SCAN_gap_without_the_coupling_eV": 4.69, "r²SCAN_gap_with_the_coupling_eV": 4.68, "valence_top_at": "zone-boundary point k = (0.5, 0, 0)", "conduction_bottom_at": "zone-boundary point k = (0.5, 0, 0)", "valence_spin_splitting_meV": 0, "valence_spin_splitting_coefficient_α_eV_Å": 0, "conduction_spin_splitting_meV": 0, "conduction_spin_splitting_coefficient_α_eV_Å": 0}, "ground_state": {"method": "r²SCAN", "program": "dft", "energy_above_hull_meV_per_atom": 0, "magnetic_order": "none"}, "notes_on_the_results": {"notes": ["Without the coupling, neither edge is a threefold level that lies clear of the other bands, so no split-off energy is given."]}, "run_times": {"this_property": ["r²SCAN+SOC single point with band energies (22 atoms, 36 k-points, with a search for the band edges over many further k-points): 22 s on 16 vCPUs (Intel Xeon)."]}}